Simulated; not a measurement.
{"series": "The Cd–Lu system: Hall coefficients", "what_changes": "the structure, and the share of Lu where the formulas differ", "about": "These values are gathered from the members' own records, and the series may have further members that aren't given here. A pair of members is compared in the methods that have both. The methods disagree on it if two put it in opposite orders, each by more than any stated margin, and it's otherwise too close to tell if one is within that margin. Signs are counted likewise. A percentage is null where the mean size is within the margin. Agreement between methods doesn't show that they're right.", "quantities": [{"quantity": "the mean weak-field Hall coefficient at 295 K, for equal mean free paths, in 1e-10 m³/C", "methods_and_checks": ["Plane-wave PAW DFT, on perfect crystals at zero pressure, some of which may really be disordered, or stable only at another pressure or temperature. The main method is r²SCAN. Every method takes the main one's 0 K lattice. The transport is semiclassical, and the scattering isn't calculated: all states are assumed to have equal paths. The mean is a third of the Hall tensor's trace, and is negative for electrons. Our Hall coefficients missed their lab check, which was fixed beforehand for equal paths. In 15 nonmagnetic compounds at room temperature, two of them silicides and none an aluminide, the main method's differed from the measured ones by a median 59%, with one sign wrong, and 5 of 14 elements' signs were wrong too. For equal times the compounds' differed by 57%, with no sign wrong. With the phonons' own scattering they differed by 39%, with no sign wrong, in the 14 that gave a value. Most of the measurements are of films or were read off figures, and three doubtful ones were left out. Other studies of three of our worst misses, which we looked for only afterwards, differ from those used by up to tenfold and lie nearer to ours, so these figures may overstate our errors up to twofold."], "members": [{"member": "LuCd3 (Cmcm)", "note": "In HSE06 the program warned of a possible lower state, with a gap or unpaired spins, though true metals can get that warning too. None was searched for. The mean Hall coefficient's sign depends on the scattering: r²SCAN's for equal paths is the opposite of that for equal times, and so may be wrong. In r²SCAN its bands' parts of the mean Hall coefficient for equal paths nearly cancel, so unequal scattering could change even its sign.", "r²SCAN": 0.415, "PBEsol": 0.557, "LAK": 0.366, "HSE06": -0.134, "r²SCAN with spin–orbit coupling": 0.332}, {"member": "LuCd2 (P6/mmm)", "note": "Its lattice has imaginary harmonic phonons at 295 K in r²SCAN, of up to 3.7i meV. Whether the real crystal keeps this structure wasn't calculated. In r²SCAN the program warned that its phonons hadn't converged with their meshes. The mean Hall coefficient's sign depends on the scattering: r²SCAN's for equal paths is the opposite of that for equal times and the phonons' own scattering in PBEsol, and so may be wrong. In r²SCAN its bands' parts of the mean Hall coefficient for equal paths nearly cancel, so unequal scattering could change even its sign.", "r²SCAN": -0.151, "PBEsol": -0.077, "LAK": -0.323, "HSE06": -0.41, "r²SCAN with spin–orbit coupling": -0.235}, {"member": "LuCd (Pm-3m)", "note": "The mean Hall coefficient's sign depends on the scattering: r²SCAN's for equal paths is the opposite of that for the phonons' own scattering in r²SCAN, PBEsol and RPBE, and so may be wrong.", "r²SCAN": 1.21, "PBEsol": 0.813, "LAK": 1.19, "HSE06": 1.24, "r²SCAN with spin–orbit coupling": 1.09}], "agreement": {"margin": 0.05, "all methods": {"on_each_member's_sign": {"agree": 2, "disagree": 1}, "on_each_pair's_order": {"agree": 3, "disagree": 0}}, "PBEsol against r²SCAN": {"on_each_member's_sign": {"agree": 3, "disagree": 0}, "on_each_pair's_order": {"agree": 3, "disagree": 0}, "mean_difference": -0.0603, "mean_absolute_difference_as_percent_of_the_mean_size": 34.5, "mean_absolute_difference_in_changes_between_members_as_percent_of_their_mean_size": 39.6}, "LAK against r²SCAN": {"on_each_member's_sign": {"agree": 3, "disagree": 0}, "on_each_pair's_order": {"agree": 3, "disagree": 0}, "mean_difference": -0.0803, "mean_absolute_difference_as_percent_of_the_mean_size": 13.6, "mean_absolute_difference_in_changes_between_members_as_percent_of_their_mean_size": 11.2}, "HSE06 against r²SCAN": {"on_each_member's_sign": {"agree": 2, "disagree": 1}, "on_each_pair's_order": {"agree": 3, "disagree": 0}, "mean_difference": -0.259, "mean_absolute_difference_as_percent_of_the_mean_size": 47.2, "mean_absolute_difference_in_changes_between_members_as_percent_of_their_mean_size": 42.5}, "r²SCAN with spin–orbit coupling against r²SCAN": {"on_each_member's_sign": {"agree": 3, "disagree": 0}, "on_each_pair's_order": {"agree": 3, "disagree": 0}, "mean_difference": -0.0957, "mean_absolute_difference_as_percent_of_the_mean_size": 16.2, "mean_absolute_difference_in_changes_between_members_as_percent_of_their_mean_size": 2.7}}}, {"quantity": "the mean weak-field Hall coefficient at 295 K, for equal relaxation times, in 1e-10 m³/C", "methods_and_checks": ["Plane-wave PAW DFT, on perfect crystals at zero pressure, some of which may really be disordered, or stable only at another pressure or temperature. The main method is r²SCAN. Every method takes the main one's 0 K lattice. The transport is semiclassical, and the scattering isn't calculated: all states are assumed to have equal times. The mean is a third of the Hall tensor's trace, and is negative for electrons. Our Hall coefficients missed their lab check, which was fixed beforehand for equal paths. In 15 nonmagnetic compounds at room temperature, two of them silicides and none an aluminide, the main method's differed from the measured ones by a median 59%, with one sign wrong, and 5 of 14 elements' signs were wrong too. For equal times the compounds' differed by 57%, with no sign wrong. With the phonons' own scattering they differed by 39%, with no sign wrong, in the 14 that gave a value. Most of the measurements are of films or were read off figures, and three doubtful ones were left out. Other studies of three of our worst misses, which we looked for only afterwards, differ from those used by up to tenfold and lie nearer to ours, so these figures may overstate our errors up to twofold."], "members": [{"member": "LuCd3 (Cmcm)", "note": "In HSE06 the program warned of a possible lower state, with a gap or unpaired spins, though true metals can get that warning too. None was searched for. The mean Hall coefficient's sign depends on the scattering: r²SCAN's for equal paths is the opposite of that for equal times, and so may be wrong. In r²SCAN its bands' parts of the mean Hall coefficient for equal paths nearly cancel, so unequal scattering could change even its sign.", "r²SCAN": -0.635, "PBEsol": -0.657, "LAK": -0.595, "HSE06": -0.722, "r²SCAN with spin–orbit coupling": -0.64}, {"member": "LuCd2 (P6/mmm)", "note": "Its lattice has imaginary harmonic phonons at 295 K in r²SCAN, of up to 3.7i meV. Whether the real crystal keeps this structure wasn't calculated. In r²SCAN the program warned that its phonons hadn't converged with their meshes. The mean Hall coefficient's sign depends on the scattering: r²SCAN's for equal paths is the opposite of that for equal times and the phonons' own scattering in PBEsol, and so may be wrong. In r²SCAN its bands' parts of the mean Hall coefficient for equal paths nearly cancel, so unequal scattering could change even its sign.", "r²SCAN": 0.237, "PBEsol": 0.199, "LAK": 0.145, "HSE06": 0.08, "r²SCAN with spin–orbit coupling": 0.206}, {"member": "LuCd (Pm-3m)", "note": "The mean Hall coefficient's sign depends on the scattering: r²SCAN's for equal paths is the opposite of that for the phonons' own scattering in r²SCAN, PBEsol and RPBE, and so may be wrong.", "r²SCAN": 0.836, "PBEsol": 0.684, "LAK": 0.869, "HSE06": 0.652, "r²SCAN with spin–orbit coupling": 0.934}], "agreement": {"margin": 0.05, "all methods": {"on_each_member's_sign": {"agree": 3, "disagree": 0}, "on_each_pair's_order": {"agree": 3, "disagree": 0}}, "PBEsol against r²SCAN": {"on_each_member's_sign": {"agree": 3, "disagree": 0}, "on_each_pair's_order": {"agree": 3, "disagree": 0}, "mean_difference": -0.0707, "mean_absolute_difference_as_percent_of_the_mean_size": 12.4, "mean_absolute_difference_in_changes_between_members_as_percent_of_their_mean_size": 8.8}, "LAK against r²SCAN": {"on_each_member's_sign": {"agree": 3, "disagree": 0}, "on_each_pair's_order": {"agree": 3, "disagree": 0}, "mean_difference": -0.00633, "mean_absolute_difference_as_percent_of_the_mean_size": 9.7, "mean_absolute_difference_in_changes_between_members_as_percent_of_their_mean_size": 9.0}, "HSE06 against r²SCAN": {"on_each_member's_sign": {"agree": 3, "disagree": 0}, "on_each_pair's_order": {"agree": 3, "disagree": 0}, "mean_difference": -0.143, "mean_absolute_difference_as_percent_of_the_mean_size": 25.1, "mean_absolute_difference_in_changes_between_members_as_percent_of_their_mean_size": 6.6}, "r²SCAN with spin–orbit coupling against r²SCAN": {"on_each_member's_sign": {"agree": 3, "disagree": 0}, "on_each_pair's_order": {"agree": 3, "disagree": 0}, "mean_difference": 0.0207, "mean_absolute_difference_as_percent_of_the_mean_size": 7.8, "mean_absolute_difference_in_changes_between_members_as_percent_of_their_mean_size": 8.8}}}, {"quantity": "the transverse magnetoresistance at 295 K, in 10 T and for a path of 10 nm, in %", "methods_and_checks": ["Plane-wave PAW DFT, on perfect crystals at zero pressure, some of which may really be disordered, or stable only at another pressure or temperature. The main method is r²SCAN. Every method takes the main one's 0 K lattice. The transport is semiclassical, and the scattering isn't calculated: all states are assumed to have equal paths. It's a mean over three axes at right angles, and has no lab check."], "members": [{"member": "LuCd3 (Cmcm)", "note": "In HSE06 the program warned of a possible lower state, with a gap or unpaired spins, though true metals can get that warning too. None was searched for.", "r²SCAN": 2.4, "PBEsol": 2.5, "LAK": 2.5, "HSE06": 2.6, "r²SCAN with spin–orbit coupling": 2.5}, {"member": "LuCd2 (P6/mmm)", "note": "Its lattice has imaginary harmonic phonons at 295 K in r²SCAN, of up to 3.7i meV. Whether the real crystal keeps this structure wasn't calculated. In r²SCAN the program warned that its phonons hadn't converged with their meshes.", "r²SCAN": 0.8, "PBEsol": 0.82, "LAK": 0.69, "HSE06": 0.74, "r²SCAN with spin–orbit coupling": 0.73}, {"member": "LuCd (Pm-3m)", "r²SCAN": 1.4, "PBEsol": 1.6, "LAK": 1.2, "HSE06": 1.3, "r²SCAN with spin–orbit coupling": 1.0}], "agreement": {"margin": 0.01, "all methods": {"on_each_member's_sign": {"agree": 3, "disagree": 0}, "on_each_pair's_order": {"agree": 3, "disagree": 0}}, "PBEsol against r²SCAN": {"on_each_member's_sign": {"agree": 3, "disagree": 0}, "on_each_pair's_order": {"agree": 3, "disagree": 0}, "mean_difference": 0.107, "mean_absolute_difference_as_percent_of_the_mean_size": 7.0, "mean_absolute_difference_in_changes_between_members_as_percent_of_their_mean_size": 11.3}, "LAK against r²SCAN": {"on_each_member's_sign": {"agree": 3, "disagree": 0}, "on_each_pair's_order": {"agree": 3, "disagree": 0}, "mean_difference": -0.07, "mean_absolute_difference_as_percent_of_the_mean_size": 8.9, "mean_absolute_difference_in_changes_between_members_as_percent_of_their_mean_size": 18.8}, "HSE06 against r²SCAN": {"on_each_member's_sign": {"agree": 3, "disagree": 0}, "on_each_pair's_order": {"agree": 3, "disagree": 0}, "mean_difference": 0.0133, "mean_absolute_difference_as_percent_of_the_mean_size": 7.8, "mean_absolute_difference_in_changes_between_members_as_percent_of_their_mean_size": 18.8}, "r²SCAN with spin–orbit coupling against r²SCAN": {"on_each_member's_sign": {"agree": 3, "disagree": 0}, "on_each_pair's_order": {"agree": 3, "disagree": 0}, "mean_difference": -0.123, "mean_absolute_difference_as_percent_of_the_mean_size": 12.4, "mean_absolute_difference_in_changes_between_members_as_percent_of_their_mean_size": 31.2}}}, {"quantity": "the mean weak-field Hall coefficient at 295 K, for the phonons' own scattering, in 1e-10 m³/C", "methods_and_checks": ["Plane-wave PAW DFT, on perfect crystals at zero pressure, some of which may really be disordered, or stable only at another pressure or temperature. The main method is r²SCAN. The linearised Boltzmann equation was solved at 295 K, at each functional's own 0 K lattice and without spin–orbit coupling, with harmonic phonons and their couplings from density-functional perturbation theory. It leaves out thermal expansion, anharmonicity, defects and all other scattering. The mean is a third of the Hall tensor's trace, and is negative for electrons. Our Hall coefficients missed their lab check, which was fixed beforehand for equal paths. In 15 nonmagnetic compounds at room temperature, two of them silicides and none an aluminide, the main method's differed from the measured ones by a median 59%, with one sign wrong, and 5 of 14 elements' signs were wrong too. For equal times the compounds' differed by 57%, with no sign wrong. With the phonons' own scattering they differed by 39%, with no sign wrong, in the 14 that gave a value. Most of the measurements are of films or were read off figures, and three doubtful ones were left out. Other studies of three of our worst misses, which we looked for only afterwards, differ from those used by up to tenfold and lie nearer to ours, so these figures may overstate our errors up to twofold."], "members": [{"member": "LuCd2 (P6/mmm)", "note": "Its lattice has imaginary harmonic phonons at 295 K in r²SCAN, of up to 3.7i meV. Whether the real crystal keeps this structure wasn't calculated. In r²SCAN the program warned that its phonons hadn't converged with their meshes. In PBEsol and RPBE the program warned that its phonons hadn't converged with their meshes. There's no value in r²SCAN.", "PBEsol": 0.104, "RPBE": -0.049}, {"member": "LuCd (Pm-3m)", "note": "In PBEsol the program puts the Hall tensor's numerical error at over 5%.", "r²SCAN": -0.354, "PBEsol": -0.147, "RPBE": -1.07}], "agreement": {"margin": 0.05, "all methods": {"on_each_member's_sign": {"agree": 1, "disagree": 0, "too_close_to_tell": 1}, "on_each_pair's_order": {"agree": 1, "disagree": 0}}, "RPBE against PBEsol": {"on_each_member's_sign": {"agree": 1, "disagree": 0, "too_close_to_tell": 1}, "on_each_pair's_order": {"agree": 1, "disagree": 0}, "mean_difference": -0.538, "mean_absolute_difference_as_percent_of_the_mean_size": 428.7, "mean_absolute_difference_in_changes_between_members_as_percent_of_their_mean_size": 306.8}}}]}